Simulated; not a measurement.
{"formula": "CuMo2SbO8", "space_group": "C2/c", "property": "dielectric response", "method": {"name": "r²SCAN perturbation theory, at 0 K", "program": "dft"}, "notes": ["In our tests on crystals that have gaps under 1.5 eV and no Pb or Bi, the electronic permittivity was up to 40% off.", "Our six compounds of Cu had electronic permittivities 15 to 38% too high.", "The indices and the reflectance, at normal incidence, hold well below the gap and above the vibrations, and the polarisability is by Clausius and Mossotti's relation. A single permittivity is a mean over directions, and the single index and the reflectance follow from the mean electronic permittivity. The principal indices are listed lowest first, and the birefringence is their spread.", "Tensors have x along a and y in the plane of a and b, and a Born tensor is that of the atom at its site's listed position, with a row for each direction of the field. An element's sites are numbered in the structure's order.", "The listed frequencies are harmonic, at Γ and transverse, with each degenerate set given once. Stability away from Γ wasn't calculated.", "The values leave out spin–orbit coupling.", "The remaining notes are on the crystal's structure and ground state.", "r²SCAN binds monovalent Cu in oxides too weakly against divalent Cu and the metal, by about 0.1 eV for each Cu atom in our test against measurement. So it makes Cu₂O unstable against CuO and Cu, though the real one is stable.", "r²SCAN puts Cu's and Ag's filled d levels too high, so such a compound's gap is typically 0.8 to 1.5 eV too narrow, and can close."], "caution": "Some of these results are doubtful; see the notes after them.", "structure": {"cell": {"a": 21.811, "b": 4.907, "c": 5.561, "beta": 100.56}, "sites": [["Cu", "4c", 0.25, 0.25, 0], ["Mo", "8f", 0.1379, 0.2425, 0.2758], ["Sb", "4e", 0, 0.6915, 0.25], ["O", "8f", 0.0525, 0.4108, 0.1179], ["O", "8f", 0.1049, 0.0365, 0.4834], ["O", "8f", 0.1613, 0.4583, 0.9512], ["O", "8f", 0.2112, 0.0823, 0.2802]], "relaxed_in": "r²SCAN", "starting_structure": "a measured one from the Crystallography Open Database"}, "values": {"static_permittivity": 24.6, "electronic_permittivity": 8.67, "ionic_permittivity": 15.9, "refractive_index": 2.94, "principal_refractive_indices": [2.721, 3.014, 3.085], "birefringence": 0.365, "reflectance_below_the_gap": 0.243, "electronic_polarisability_Å3_per_formula_unit": 25.1, "static_permittivity_tensor": [[31.1, 0, 2.9], [0, 21.9, 0], [2.9, 0, 20.7]], "electronic_permittivity_tensor": [[8.99, 0, -0.38], [0, 9.52, 0], [-0.38, 0, 7.49]], "born_charges_e": [{"site": "Cu", "mean": 0.48, "tensor": [[0.23, -0.32, 0.09], [0.07, 0.49, -0.09], [0.02, 0, 0.73]]}, {"site": "Mo", "mean": 6.58, "tensor": [[6.54, -0.66, -1.54], [0.21, 7.38, -0.36], [-0.67, 0.65, 5.83]]}, {"site": "Sb", "mean": 4.63, "tensor": [[5.68, 0, 0.87], [0, 3.39, 0], [-0.04, 0, 4.83]]}, {"site": "O1", "mean": -3.18, "tensor": [[-4.74, 2.11, -1.2], [1.24, -2.0, -0.04], [-0.56, -0.61, -2.79]]}, {"site": "O2", "mean": -2.77, "tensor": [[-2.56, -1.74, 1.55], [-0.76, -2.89, 1.77], [0.84, 1.65, -2.86]]}, {"site": "O3", "mean": -2.23, "tensor": [[-0.92, -0.16, 0.28], [0.01, -3.46, 1.82], [0.1, 1.56, -2.3]]}, {"site": "O4", "mean": -0.97, "tensor": [[-1.28, 0.27, 0.43], [0.94, -0.97, -0.13], [0.3, -0.35, -0.67]]}], "infrared_active_frequencies_cm-1": [60, 95, 99, 107, 111, 136, 136, 150, 158, 175, 180, 193, 226, 239, 256, 272, 278, 293, 318, 328, 347, 349, 359, 381, 394, 414, 420, 479, 514, 581, 667, 719, 771, 781, 782, 879], "permittivity_that_each_adds": [2.75, 0.94, 0.07, 0.05, 0.14, 0.32, 0.12, 0.02, 0.29, 0.72, 0.87, 0.59, 1.22, 0.25, 0.44, 0.19, 0.03, 0.64, 0.02, 1.36, 0.74, 0.13, 0.12, 0.34, 0.0, 0.11, 0.01, 0.09, 1.55, 0.47, 0.57, 0.62, 0.01, 0.06, 0.06, 0.01], "other_optical_frequencies_cm-1": [67, 68, 102, 121, 143, 152, 182, 189, 207, 214, 231, 251, 264, 267, 282, 287, 306, 326, 367, 376, 391, 405, 419, 455, 465, 580, 662, 680, 721, 738, 774, 817, 880], "highest_polar_longitudinal_frequency_cm-1": 880}, "ground_state": {"method": "r²SCAN", "program": "dft", "energy_above_hull_meV_per_atom": 4, "magnetic_order": "none"}, "notes_on_the_results": {"notes": ["The k-mesh may be coarse for the vibrations. It wasn't refined further, since a small error in their forces would change the static permittivity by under 4%.", "The least direct gap is only 0.83 eV in r²SCAN, whose gaps are usually too narrow, so the electronic permittivity and the figures that grow with it may be too large. In our tests r²SCAN's ε∞ was 7% above measurement in GaAs, but 29% in Cu₂O, whose band edge has d states.", "Of the 15.9 that the ions add to the mean permittivity, 2.75 comes from the vibration at 60 cm⁻¹ (kinetic energy 59% Sb, 20% O and 17% Mo), 1.55 from that at 514 cm⁻¹ (93% O) and 1.36 from that at 328 cm⁻¹ (82% O and 17% Mo). The polar vibrations' mean frequency, weighted by what each adds and taken over inverse squares, is 122 cm⁻¹.", "The lowest optical vibration's kinetic energy is 59% Sb, 20% O and 17% Mo, and the highest one's 96% O.", "The structure's symmetry forbids piezoelectricity."], "on_the_method": {"known_error": "In our tests against measurements, in r²SCAN, electronic permittivities over 5, in transition metals' compounds, were typically 16% too high (12 crystals), and static ones from 20 to 40 were 16% off (20, mostly measured at room temperature)."}}, "run_times": {"this_property": ["r²SCAN DFPT Γ-point phonons, permittivity and Born charges with their ground state (24 atoms, 100 k-points, further k-points of its own for the field's response): 3.9 min on 16 vCPUs (Intel Xeon)."]}}